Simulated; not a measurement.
{"formula": "Zr2SeS3", "space_group": "C2/m", "property": "surface energy and band edges", "of": {"face": "(2 0 1)", "termination": "S, with S at 1.02 Å, Zr at 1.65 Å, S at 2.08 Å and Zr at 2.71 Å beneath it as cut"}, "method": {"name": "r²SCAN+rVV10 on a slab, with HSE06 for the band edges that are marked so", "program": "dft", "known_error": "In our tests on ten faces, ionisation energies were on average 0.4 eV off in HSE06 and 0.8 in r²SCAN, and up to 1.1 and 1.7 too low (MgO), and seven faces' affinities 0.3 and 0.4 eV off on average, and up to 0.9 and 1.2; the surface energy is untested."}, "notes": ["Layers, chains or molecules can stay where the learned potential left them, with forces under the limit, so the outer atoms' moves are unsure.", "The cut isn't flat, but goes round some atoms.", "The cut breaks 2.8 Zr–S (2.59 Å) bonds per nm², for the two new faces together.", "The slab is bare and stoichiometric. A learned potential (PET-OMat) chose its cut and starting positions, from which r²SCAN+rVV10 relaxed it, with its middle held. A reconstruction may have been missed."], "caution": "The crystal's structure or ground state is in some doubt; see the notes after the results.", "structure": {"cell": {"a": 16.075, "b": 3.707, "c": 12.832, "beta": 130.54}, "sites": [["Zr", "4i", 0.2457, 0, 0.1206], ["Zr", "4i", 0.2528, 0, 0.626], ["Se", "4i", 0.1209, 0, 0.6865], ["S", "4i", 0.1314, 0, 0.1949], ["S", "4i", 0.3677, 0, 0.0549], ["S", "4i", 0.3662, 0, 0.5518]], "relaxed_in": "r²SCAN+rVV10", "starting_structure": "a calculated one from the Alexandria database", "slab": {"atoms": 60, "thickness_A": 20.6, "surface_cell": {"a": 3.71, "b": 19.15, "gamma": 84.4}}}, "values": {"surface_energy_J_per_m2": 0.35, "ionisation_energy_eV": 6.59, "electron_affinity_eV": 5.68, "ionisation_energy_hse06_eV": 6.86, "electron_affinity_hse06_eV": 5.52, "gap_at_face_eV": 0.92, "tensile_surface_stress_averaged_over_directions_N_per_m": 0.2, "outer_atoms_move_out_from_slab_middle_A": {"S": -0.17}}, "measured": ["Measured on ZrS1.5Se0.5 (alloy, P-3m1): ionisation energy 6.74 eV ((001) face, photoemission threshold)."], "ground_state": {"method": "r²SCAN+rVV10", "program": "dft", "energy_above_hull_meV_per_atom": 10, "magnetic_order": "none"}, "notes_on_the_results": {"notes": ["The remaining notes are on the crystal's structure and ground state.", "At its size, the gap in r²SCAN+rVV10 is typically 20 to 40% too narrow, by our tests, and can be under half the real one."]}, "run_times": {"this_property": ["The learned potential PET-OMat, first guess at the structure, which DFT may not use (12 atoms): 10 s on 4 vCPUs (AMD EPYC).", "The learned potential PET-OMat, screening and relaxations of candidate slabs, 3 runs (at most 128 atoms): from 57 s (1 face) to 4.2 min (17 faces) on 16 vCPUs, summing to 6.1 min.", "r²SCAN+rVV10 relaxation in a fixed cell, 6 runs (12 k-points, cell with vacuum): from 16 s (24 atoms, 4 steps) to 87 s (60 atoms, 6 steps) on 16 vCPUs (AMD EPYC), summing to 4.6 min.", "r²SCAN+rVV10 single point, 11 runs: from 11 s (12 atoms, 144 k-points) to 65 s (60 atoms, 16 k-points, cell with vacuum) on 16 vCPUs (AMD EPYC), summing to 4.4 min.", "r²SCAN+rVV10 single point (24 atoms, 10 k-points, cell with vacuum): 25 s on 4 vCPUs (AMD EPYC).", "r²SCAN+rVV10 single point with band energies, 3 runs (cell with vacuum): from 31 s (36 atoms, 24 k-points, bands at 21 k-points) to 93 s (60 atoms, 16 k-points, bands at 14 k-points) on 16 vCPUs (AMD EPYC), summing to 3.5 min.", "r²SCAN+rVV10 single point with band energies, 2 runs (12 atoms, bands at 1 k-point): 11 s (60 k-points) and 14 s (81 k-points) on 4 vCPUs (AMD EPYC).", "HSE06 single point with band energies (12 atoms, 60 k-points, bands at 4 k-points): 32 s on 16 vCPUs (AMD EPYC).", "HSE06 single point, 3 runs (cell with vacuum): from 55 s (24 atoms, 10 k-points) to 81 s (36 atoms, 5 k-points) on 16 vCPUs (AMD EPYC), summing to 3.5 min.", "Together these used 6.1 vCPU-hours.", "These runs were for 3 cuts of its faces together."]}}